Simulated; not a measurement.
{"formula": "HgZnSe2", "space_group": "Pna2_1", "property": "point defect", "of": {"defect": "F on Se's site", "site": ["Se", "4a", 0.0678, 0.6113, 0.6452]}, "method": {"name": "r²SCAN+rVV10 supercell at one k-point, searched from several starting structures in PBEsol, corrected for its size, and set against HSE06's band edges", "program": "VASP 6.6.1, with our DFT code for the band edges and the permittivity, and pydefect 0.10.1 for the correction", "known_error": "Twenty donors' levels were 0.15 eV from measured ones on average, but the seven deeper than 0.1 eV were 0.4 off and the worst 1.4; formation energies were 0.5 eV off for Schottky and Frenkel pairs, nearly all in halides, and a like calculation of neutral oxygen vacancies was 0.8 eV off."}, "notes": ["Charges from +1 to −1 were calculated, in a supercell of 48 atoms whose images lie 9.9 Å apart. There, at one mean-value k-point, away from Γ, VASP relaxed 13 defect structures with PBEsol, and then, with r²SCAN+rVV10, the best at each charge that the defect held. A relaxation stops, often at its first step in the second functional, once it is predicted to gain under 4 meV more in the first or 8 meV in the second, and that gain is counted. One that runs out of steps may have up to 50 meV left. The size correction (after Kumagai and Oba) uses a static permittivity of 13.9 to 15.2 by axis. Of two sites it is on the one that is lowest at a charge of +1, by 0.03 eV in PBEsol. Its other charges were started only there, and on another site its levels may differ.", "F₂ is taken as no richer than at 1000 K and 1 bar, and all else is at 0 K.", "Only the nearest neighbours are listed, so longer bonds may be left out.", "The remaining notes are on the crystal's structure and ground state.", "Without spin–orbit coupling, a narrow gap in r²SCAN+rVV10 of a compound of Sb, Te, Hg or Tl can be too wide as well as too narrow."], "caution": "Some of these results are doubtful; see the notes after them.", "structure": {"cell": {"a": 7.162, "b": 8.323, "c": 6.83}, "sites": [["Hg", "4a", 0.0875, 0.1241, 0], ["Zn", "4a", 0.0788, 0.6255, 0.0027], ["Se", "4a", 0.0678, 0.6113, 0.6452], ["Se", "4a", 0.0963, 0.1387, 0.6113]], "relaxed_in": "r²SCAN+rVV10", "starting_structure": "a calculated one from the Alexandria database"}, "values": {"host_band_gap_eV": 1.07, "stable_charges": [1, -1], "transition_levels": [{"charges": "+1/-1", "above_valence_band_eV": 0.92, "below_conduction_band_eV": 0.15}], "formation_energy_with_fermi_level_at_valence_band_top_eV": {"+1": 0.22, "-1": 2.07}, "formation_energy_with_fermi_level_in_mid_gap_eV": 0.76, "growth_for_these_energies": {"favours_the_defect": "most", "chemical_potentials_from_elements_at_0_K_eV": {"F": -3.35, "Se": -0.51}, "in_equilibrium_with": ["the phases into which the crystal would decompose, in its place", "elemental Hg", "solid HgSe from the Materials Project", "solid ZnSe from the Materials Project", "solid ZnF₂ from the Materials Project"]}}, "ground_state": {"method": "r²SCAN+rVV10", "program": "our DFT code", "energy_above_hull_meV_per_atom": 20, "magnetic_order": "none"}, "notes_on_the_results": {"notes": ["Aligned by the mean electrostatic potential, HSE06's valence-band top lies 0.28 eV below r²SCAN+rVV10's, and its conduction-band bottom 0.28 eV above r²SCAN+rVV10's, whose gap is 0.51 eV with the supercell's settings. These values leave out spin–orbit coupling, which narrows the ground state's gap by 0.10 eV. Unless it is said below, a deep level stays put while those edges move, so its depth changes by that edge's shift.", "The level (+1/−1) takes more than one electron at once (negative U), and there the charge 0 lies 0.14 eV higher by a hydrogen-like estimate.", "At a charge of +1, it has 2 Zn at 2.00 Å, where Se had 2 Zn at 2.44 Å and 2 Hg at 2.66 Å (of which 2 Hg are now 3.56 to 3.61 Å away), and lies 0.6 Å off the site. At a charge of −1, it has 2 Zn at 2.00 Å, where Se had 2 Zn at 2.44 Å and 2 Hg at 2.66 Å (of which 2 Hg are now 2.96 Å away), and lies 1.1 Å off the site, and 2 Hg atoms have moved 0.7 to 0.8 Å towards the defect's site.", "These energies put the crystal 20 meV per atom above its competing phases of other formulas, which is within the functional's error, so it is taken as level with them, which narrows the chemical potentials' range or fixes them.", "Another form of this crystal is 3 meV per atom lower, so this one may be unstable to a distortion that this supercell can't hold."]}, "run_times": {"this_property": ["Our DFT code, r²SCAN single point, 2 runs (16 atoms): 31 s (36 k-points) and 46 s (96 k-points) on 4 vCPUs (AMD EPYC).", "Our DFT code, r²SCAN single point with band energies (16 atoms, 72 k-points, bands at 93 k-points): 37 s on 16 vCPUs (AMD EPYC).", "Our DFT code, r²SCAN single point with band energies, 2 runs (16 atoms, bands at 4 k-points): 30 s (54 k-points) and 61 s (72 k-points) on 4 vCPUs (AMD EPYC).", "Our DFT code, HSE06 single point (16 atoms, 54 k-points): 2.6 min on 32 vCPUs (AMD EPYC).", "Our DFT code, r²SCAN DFPT Γ-point phonons, permittivity and Born charges with their ground state (16 atoms, 96 k-points, further k-points of its own for the field's response): 5.2 min on 16 vCPUs (AMD EPYC).", "pydefect, finite-size charge corrections, 12 runs: 2 to 3 s each on 4 vCPUs (AMD EPYC), summing to 25 s.", "Its runs, timed or not, include those on the perfect crystal, and any on an element, but not those behind its hull of competing phases."]}}